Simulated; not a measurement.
{"formula": "YAcO2Se", "space_group": "P4mm", "property": "effective masses", "method": {"name": "r²SCAN without spin–orbit coupling or phonons, as the bare bands' conductivity masses, averaged over each edge's carriers at 300 K", "program": "The DFT code and BoltzTraP2 26.3.1", "known_error": "In our tests against HSE06 with spin–orbit coupling, r²SCAN's mean masses were 8% off for the electrons of 12 semiconductors and 13% off for the holes of nine, which were mostly too light."}, "notes": ["A carrier's mass is the harmonic mean over directions.", "The distance to the next band is the least at one k-point, among the states within 0.1 eV of the edge.", "Spin–orbit coupling on its heavy atoms can change the masses markedly.", "The remaining notes are on the crystal's structure and ground state.", "The gap in r²SCAN is typically 20 to 30% too narrow, by our tests.", "With spin–orbit coupling a gap in r²SCAN is usually too narrow, so it needn't be nearer the real one than the gap without."], "structure": {"cell": {"a": 4.192, "c": 6.45}, "sites": [["Y", "1a", 0, 0, 0], ["Ac", "1b", 0.5, 0.5, 0.3406], ["O", "2c", 0.5, 0, 0.1194], ["Se", "1a", 0, 0, 0.5661]], "relaxed_in": "r²SCAN", "starting_structure": "a calculated one from the Alexandria database"}, "values": {"electron_mass_mₑ": 0.81, "electron_masses_by_direction_mₑ": {"in the ab plane": 0.75, "along c": 0.98}, "electron_density_of_states_mass_mₑ": 1.2, "effective_density_of_conduction_states_at_300_K_per_cm3": 3.5e+19, "conduction_bottom_at": "R", "distance_to_the_next_conduction_band_eV": 1.5, "hole_mass_mₑ": 1.1, "hole_masses_by_direction_mₑ": {"in the ab plane": 0.81, "along c": 5.0}, "hole_density_of_states_mass_mₑ": 2.5, "effective_density_of_valence_states_at_300_K_per_cm3": 9.9e+19, "valence_top_at": "Z", "distance_to_the_next_valence_band_eV": 0.0}, "ground_state": {"method": "r²SCAN", "program": "dft", "energy_above_hull_meV_per_atom": 18, "magnetic_order": "none"}, "notes_on_the_results": {"notes": ["Two bands meet at the valence top, to within 5 meV."]}, "run_times": {"this_property": ["r²SCAN single point with band energies, 6 runs (5 atoms, 96 k-points): from 12 s (bands at 60 k-points) to 32 s (bands at 320 k-points) on 4 vCPUs (AMD EPYC), summing to 2.1 min.", "BoltzTraP2, band interpolation and Boltzmann transport (5 atoms, 3 bands, 653 irreducible k-points): 25 s on 4 vCPUs (Intel Xeon).", "Together these used 9.9 vCPU-minutes."]}}